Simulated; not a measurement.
{"formula": "ZrCu4Si2", "space_group": "P4_2/mnm", "property": "electric field gradients and quadrupole couplings", "method": {"name": "r²SCAN", "program": "dft", "known_error": "In our tests on 74 crystals, 83 quadrupole couplings of various elements lay typically 10% from the measured ones, and within 25% four times in five, though small ones can be far off."}, "notes": ["The gradients are for atoms at rest. Vzz is the tensor's principal value of largest size. A coupling is the size of eQVzz/h, for the isotope's tabulated quadrupole moment Q (Stone, IAEA, INDC(NDS)-0833, 2021)."], "caution": "Some of these results are doubtful; see the notes after them.", "values": {"sites": {"Zr": {"Vzz_1e21_V_per_m2": -1.82, "asymmetry": 0.94, "isotope": "91Zr", "quadrupole_coupling_size_MHz": 7.73, "highest_NQR_line_MHz": 2.06}, "Cu": {"Vzz_1e21_V_per_m2": -0.99, "asymmetry": 0.15, "Vzz_axis": "at right angles to c (towards a neighbouring Cu)", "isotope": "63Cu", "quadrupole_coupling_size_MHz": 5.26, "highest_NQR_line_MHz": 2.64}, "Si": {"Vzz_1e21_V_per_m2": 1.66, "asymmetry": 0.63}}}, "structure": {"cell": {"a": 7.042, "c": 3.788}, "sites": [["Zr", "2a", 0, 0, 0], ["Cu", "8i", 0.1564, 0.5927, 0], ["Si", "4f", 0.2851, 0.2851, 0]], "relaxed_in": "r²SCAN", "starting_structure": "a calculated one from the Alexandria database"}, "ground_state": {"method": "r²SCAN", "program": "dft", "energy_above_hull_meV_per_atom": 0, "magnetic_order": "none"}, "notes_on_the_results": {"notes": ["By Löwdin's projections, Cu's d orbitals hold 9.71 electrons, and dxy + dx²−y² − (dxz + dyz)/2 − dz² is −0.03, with z along the axis of Vzz. These counts move charge from anions to cations, so they compare only between sites with like neighbours, and to about 0.03 electron. A positive imbalance makes Vzz more positive, but uneven p orbitals, which aren't counted, often outweigh it.", "At Zr and Si, a coarser mesh of k-points may change the gradient by up to a quarter, or by 0.04 × 10²¹ V/m² where it is small.", "Where the asymmetry is near 1, Vzz's sign and axis say little."]}, "run_times": {"this_property": ["r²SCAN single point with electric field gradients (14 atoms, 980 k-points): 13 s on 16 vCPUs (AMD EPYC).", "r²SCAN single point with electric field gradients (14 atoms, 450 k-points): 21 s on 4 vCPUs (AMD EPYC).", "r²SCAN single point (14 atoms, 450 k-points): 37 s on 4 vCPUs (AMD EPYC).", "Together these used 7.3 vCPU-minutes."]}}